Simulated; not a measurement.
{"formula": "Sr3AcV2O8", "space_group": "C2", "property": "band gap", "method": {"name": "HSE06, without phonons or spin–orbit coupling, but for the values that name the coupling", "program": "dft", "known_error": "In our tests on seven magnetic oxides of Ti or V, HSE06's gap was 0.9 to 2.2 eV wider than the measured one."}, "notes": ["Whether the gap is direct is judged in the zone of the magnetic cell, which is twice as large as the crystal's primitive cell and folds its bands.", "HSE06 can hold up moments and open a false gap in a compound that is really a metal, as many with one d electron or a mixed valence are.", "That is with the moments along c, and is only an estimate, since a magnet's band edges may be other states in the two methods.", "The remaining notes are on the crystal's structure and ground state.", "The crystal's structure is within 0.1 Å of space group Amm2.", "r²SCAN+U can choose the wrong magnetic order, or give one to a crystal that really has none.", "With a U, an order of the d orbitals can distort a crystal far more than it really does."], "caution": "The crystal's structure or ground state is in some doubt; see the notes after the results.", "values": {"band_gap_eV": 1.63, "gap_type": "indirect", "least_direct_gap_eV": 1.88, "band_gap_with_spin_orbit_eV": 1.63, "sizes_of_the_largest_moments_within_atomic_spheres_μB": {"V": 1.42}}, "structure": {"cell": {"a": 5.481, "b": 12.747, "c": 5.468, "beta": 90.34}, "sites": [["Sr", "2a", 0, 0, 0], ["Sr", "2a", 0, 0.2856, 0], ["Sr", "2b", 0, 0.4978, 0.5], ["Ac", "2b", 0, 0.7864, 0.5], ["V", "2a", 0, 0.6366, 0], ["V", "2b", 0, 0.1396, 0.5], ["O", "2a", 0, 0.482, 0], ["O", "2a", 0, 0.8042, 0], ["O", "2b", 0, 0.3021, 0.5], ["O", "2b", 0, 0.9796, 0.5], ["O", "4c", 0.2396, 0.6425, 0.2407], ["O", "4c", 0.2497, 0.6418, 0.7462]], "relaxed_in": "r²SCAN+U (U = 1 eV on V)", "starting_structure": "a guess, made by putting other elements into another crystal's structure, and relaxing or resizing it with learned potentials"}, "ground_state": {"method": "r²SCAN+U", "program": "dft", "energy_above_hull_meV_per_atom": 0, "band_gap_eV": 0.41, "band_gap_with_spin_orbit_eV": 0.41, "magnetic_order": "antiferromagnetic", "kind_of_order_is_decided_in_this_method": false}, "notes_on_the_results": {"notes": ["Spin–orbit coupling doesn't change the gap in r²SCAN+U on this structure, and so is taken not to change HSE06's.", "The remaining notes are on the crystal's structure and ground state.", "The crystal's relaxation began in space group Amm2 with 14 atoms in the primitive cell, and didn't keep that symmetry.", "The magnetic order is undecided, since the lowest states are too close to rank with confidence."]}, "run_times": {"this_property": ["HSE06 single point with band energies (28 atoms, 12 k-points, bands at 4 k-points, spin-polarised): 3.5 min on 32 vCPUs (Intel Xeon)."]}}